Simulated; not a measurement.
{"defect": "interstitial O", "place": "2.0 Å into the amorphous Al₂O₃ from interface 1, amorphous Al₂O₃ under amorphous SiO₂", "stack": "amorphous Al₂O₃ on amorphous SiO₂", "series": ["interstitial O in a stack of amorphous Al₂O₃ on amorphous SiO₂, by its depth at interface 1, amorphous Al₂O₃ under amorphous SiO₂"], "model": "The clean cell has 235 atoms and is 11.0 × 11.0 Å in the plane. It repeats 11 Å of amorphous Al₂O₃ and 13 Å of amorphous SiO₂, with no vacuum. The periodic stack has 11 Å of amorphous Al₂O₃ and 13 Å of amorphous SiO₂, with two abrupt interfaces and no hydrogen. Both glasses were melted and quenched together, with walls to keep their cations from mixing, on the learned potential NEP89, and then annealed on the learned potential PET-MAD, while a restraint kept the layers from polarising along the normal. This one was chosen from 8 that r²SCAN relaxed, by their energies, gaps, built-in fields and odd coordinations. r²SCAN aged it by keeping whichever of 140 local disturbances lowered it, and relaxed its atoms and its period at a fixed area. It is one model of many possible local structures.", "method": "Plane-wave PAW DFT in our DFT code, with waves that fade out about a cutoff of 510 eV and end at 561, the one k-point (¼, ¼, ¼) and 0.01 eV of Gaussian smearing. The meta-GGA r²SCAN and the screened hybrid HSE06 each relaxed all the atoms, at a fixed lattice. The learned potential PET-MAD, which knows no charge, relaxed 122 starts near this site and proposed 32 forms. Rough neutral single points, and then the relaxed states' orbitals, suggested which charges could be stable with the Fermi level between about -0.3 and 5.7 eV on HSE06's scale below. No charge past ±4 was tried, nor past ±2 in a cell that differs from the clean one only by an O atom or an added H. r²SCAN relaxed the likeliest forms, and some that were built by rule, with the charge +2, +1, 0, −1 or −2. In each charge that it held, it also relaxed any new form among the lowest two that another learned potential found from those forms and 32 or more distortions. That search had two rounds, whose starts and forms are counted together, repeats included. The second had more and other distortions, and handed up to twice as many forms to r²SCAN. HSE06 relaxed the lowest of them and further starts, with the charge +2, +1, 0, −1 or −2. Each charge's lowest state was then solved again, in every functional, with a free spin and a search for lower electronic states. A charge counts only if it stays at the defect. Its periodic images are removed by this study's own solution of Komsa and Pasquarello's model, with a Gaussian charge and a fitted dipole between layers of calculated permittivity, lined up at the far atoms. As a check, HSE06 relaxed each state again in a cell of twice the area, without that search. A layer's band edges are calculated apart, in the same functional on a k-mesh, and lined up by the potential at its inner atoms. They are the bulk material's, and lack a thin layer's confinement, though a monolayer's are those of the lone sheet. A crystal's have r²SCAN's shift from spin–orbit coupling, which nothing else has, and a glass's lie in the tails of its bands. No energy has vibrations or temperature.", "known_errors": "Against 10 measured levels of dangling bonds at Si and SiC under SiO₂, HSE06 was 0.58 eV off on average (28% of the gap). That failed our check, as it did no better between like cases than predicting no change. On Si its +1/0 levels were on average 0.31 eV too low (28%), and its 0/−1 levels 0.13 eV too high (12%). On SiC those of a C adatom over a second-layer C, which may not be the measured centre, were 2.01 eV too high (62%). Against 46 measured levels of main-group defects in bulk crystals, placed in the middle of such stacks' channels, HSE06 gave a value for 43, and was 0.13 eV off on average (7% of the gap). That missed our marks, but beat predicting no change between like cases. Against 24 measured levels of transition metals placed likewise, HSE06 was 0.18 eV off on average (13% of the gap). That passed our check. Against 9 measured levels in insulators, which are less surely assigned, HSE06 gave a value for 7, and was 0.54 eV off on average (8% of the insulator's calculated gap), mostly too low. That missed our marks, but beat predicting no change between like cases. Against 36 measured valence offsets at insulators, HSE06 was 0.73 eV off on average (36% of their size), mostly too low. That missed our marks, but beat predicting no change between like cases. HSE06's isotropic hyperfine couplings were a median of 22% from 9 measured ones. That missed our marks, but beat predicting no change between like cases. A 4×4 k-mesh moved r²SCAN's formation energies of seven defects by up to 0.03 eV (about 1%) in a stack on Si that is 12 Å wide, and a Si vacancy's by 0.18 eV (about 5%) in one of 11 Å. The search for forms had one round unless the method says two, and it can miss a lower one, above all in a glass. After one round, a harder search put some charge over 0.1 eV lower in r²SCAN in 18 of 70 random defects, by 0.55 eV on average (19% of those formation energies) and up to 1.3. After two, a third round did so in 8 of 50 others, by 0.47 eV on average (23% of those formation energies) and up to 1.0. A state with fewer than two unpaired electrons had our DFT code's light search for lower electronic states, and its standard one lowered none of 180 such states. In 139 defects, VASP's r²SCAN levels on the same structures differed by 0.02 eV on average (0.8% of the first layer's HSE06 gap).", "notes": ["In HSE06 these atoms have left their sites in the clean stack, by up to 2.2 Å: in charge +2, +1 and 0, O94; in charge −1, O62 and O194; in charge −2, O194. The energies and levels of such a charge include that rearrangement.", "In HSE06's charge −1 and −2 the stack has rebonded well beyond the defect, and an atom over 5 Å away has moved by over 1 Å. Its energy and levels include that rearrangement.", "In HSE06's charge +2, +1 and 0 the added atom has pushed one of the stack's own over 2 Å away. The place given is the added atom's, and the trap may lie several Å from it.", "In HSE06's charge +2, +1, 0, −1 and −2 the atoms that have moved or rebonded reach nearly or right across the cell, so that form may need its own periodic images. ", "In HSE06 the far atoms' potential fits the model of charge −2 poorly, so its correction is less sure.", "A level within about 1 eV of an edge of amorphous Al₂O₃ may be that of a carrier which the glass traps by itself, beside the defect.", "At a level outside the gap of amorphous Al₂O₃, one of the two charges would in time give its carrier to those bands. It stays at the defect here, since this thin cell's gap is wider or its own atoms hold it."], "conventions": "Edges, levels and orbitals count from each functional's own valence edge of amorphous Al₂O₃, where that layer comes nearest to the defect. A formation energy has the Fermi level there, and exchanges atoms with O₂ molecules. Atoms keep their numbers in the clean stack. The near atoms' places count from the defect's centre, with z across the layers. Each is at its periodic image nearest that, so a bond may cross the cell's edge. An IAO charge is an atom's charge in our DFT code's intrinsic atomic orbitals. A distortion includes any shift of whole layers against each other, which so small a cell can exaggerate.", "band_edges_eV": {"HSE06": {"amorphous Al₂O₃": {"valence": 0.0, "conduction": 5.44}, "amorphous SiO₂": {"valence": -0.52, "conduction": 6.95}}, "HISS": {"amorphous Al₂O₃": {"valence": 0.0, "conduction": 6.51}, "amorphous SiO₂": {"valence": -0.51, "conduction": 8.03}}, "TASK": {"amorphous Al₂O₃": {"valence": 0.0, "conduction": 6.12}, "amorphous SiO₂": {"valence": -0.52, "conduction": 7.97}}, "r²SCAN": {"amorphous Al₂O₃": {"valence": 0.0, "conduction": 4.37}, "amorphous SiO₂": {"valence": -0.51, "conduction": 5.85}}}, "lowest held charges as the Fermi level rises through the gap of amorphous Al₂O₃": {"HSE06": ["+1", "−2"], "HISS": ["+2", "+1", "0", "−2"], "TASK": ["+1", "−2"], "r²SCAN": ["+1", "−2"]}, "charge_transition_levels": [{"charges": "+2/+1", "eV": {"HSE06": -0.39, "HISS": 0.09, "TASK": -1.64}, "against amorphous Al₂O₃": {"under the valence edge": ["HSE06", "TASK"], "in the gap": ["HISS"]}, "in_HSE06": {"both_charges_can_be_the_lowest": true, "mass_weighted_distortion_angstrom_root_u": 6.4, "note": "The two charges differ in their bonds, so the distortion and any relaxation energy include that rebonding, which may have a barrier.", "from the edges of amorphous Al₂O₃, eV": {"over_valence": -0.39, "under_conduction": 5.82}, "from the edges of amorphous SiO₂, eV": {"over_valence": 0.13, "under_conduction": 7.34}, "at the fixed atoms of charge +2": {"vertical_level_eV": 4.42, "relaxation_energy_eV": 4.81}}}, {"charges": "+1/0", "eV": {"HSE06": 1.24, "HISS": 1.79, "TASK": 0.39, "r²SCAN": 0.37}, "against amorphous Al₂O₃": {"in the gap": ["HSE06", "HISS", "TASK", "r²SCAN"]}, "in_HSE06": {"both_charges_can_be_the_lowest": false, "mass_weighted_distortion_angstrom_root_u": 3.0, "from the edges of amorphous Al₂O₃, eV": {"over_valence": 1.24, "under_conduction": 4.2}, "from the edges of amorphous SiO₂, eV": {"over_valence": 1.76, "under_conduction": 5.71}, "at the fixed atoms of charge +1": {"vertical_level_eV": 3.04, "relaxation_energy_eV": 1.79}, "at the fixed atoms of charge 0": {"vertical_level_eV": -0.12, "relaxation_energy_eV": 1.36}}}, {"charges": "+1/−2", "eV": {"HSE06": 1.24, "HISS": 1.88, "TASK": 0.08, "r²SCAN": 0.32}, "against amorphous Al₂O₃": {"in the gap": ["HSE06", "HISS", "TASK", "r²SCAN"]}, "in_HSE06": {"both_charges_can_be_the_lowest": true, "mass_weighted_distortion_angstrom_root_u": 32.2, "note": "The two charges differ in their bonds, so the distortion and any relaxation energy include that rebonding, which may have a barrier.", "from the edges of amorphous Al₂O₃, eV": {"over_valence": 1.24, "under_conduction": 4.2}, "from the edges of amorphous SiO₂, eV": {"over_valence": 1.76, "under_conduction": 5.71}}}, {"charges": "0/−1", "eV": {"HSE06": 1.72, "HISS": 2.49, "TASK": 0.33, "r²SCAN": 0.56}, "against amorphous Al₂O₃": {"in the gap": ["HSE06", "HISS", "TASK", "r²SCAN"]}, "in_HSE06": {"both_charges_can_be_the_lowest": false, "mass_weighted_distortion_angstrom_root_u": 26.9, "note": "The two charges differ in their bonds, so the distortion and any relaxation energy include that rebonding, which may have a barrier.", "from the edges of amorphous Al₂O₃, eV": {"over_valence": 1.72, "under_conduction": 3.72}, "from the edges of amorphous SiO₂, eV": {"over_valence": 2.24, "under_conduction": 5.23}}}, {"charges": "−1/−2", "eV": {"HISS": 1.35, "r²SCAN": 0.04}, "against amorphous Al₂O₃": {"in the gap": ["HSE06", "HISS", "r²SCAN"], "under the valence edge": ["TASK"]}, "in_HSE06": {"both_charges_can_be_the_lowest": false, "mass_weighted_distortion_angstrom_root_u": 17.1, "note": "The two charges differ in their bonds, so the distortion and any relaxation energy include that rebonding, which may have a barrier.", "from the edges of amorphous Al₂O₃, eV": {"under_conduction": 4.68}, "from the edges of amorphous SiO₂, eV": {"over_valence": 1.28, "under_conduction": 6.19}, "at the fixed atoms of charge −1": {"vertical_level_eV": 3.22, "relaxation_energy_eV": 2.46}}}], "U = E(q+1) + E(q−1) − 2E(q), in eV, by q": {"+1": {"HSE06": 1.63, "HISS": 1.71, "TASK": 2.03}, "0": {"HISS": 0.7, "TASK": -0.06, "r²SCAN": 0.2}, "−1": {"HSE06": -0.96, "HISS": -1.14, "TASK": -0.82, "r²SCAN": -0.52}}, "charge_states": [{"charge": "+2", "formation_energy_eV": {"HISS": -1.12}, "in_HSE06": {"net_spin_moment_mu_B": 0, "atoms": [{"atom": "O236", "bonds_angstrom": {"Al23": 1.77, "Al6": 1.819, "Al38": 1.848}, "bond_angles_degrees": [116.9, 117.1, 118.4], "iao_charge": -0.89}, {"atom": "Al6", "bonds_angstrom": {"O110": 1.706, "O206": 1.783, "O236": 1.819, "O86": 1.869}, "bond_angles_degrees": [88.6, 95.6, 98.8, 100.7, 132.6, 149.8], "iao_charge": 1.37, "iao_charge_in_the_clean_stack": 1.34}, {"atom": "O94", "bonds_angstrom": {"Al23": 1.694, "Al39": 1.776, "Al31": 1.864}, "bond_angles_degrees": [98.5, 128.2, 132.1], "iao_charge": -0.92, "iao_charge_in_the_clean_stack": -0.92}, {"atom": "O98", "bonds_angstrom": {"O116": 1.392, "O189": 1.472}, "bond_angles_degrees": [108.6], "iao_charge": 0.01, "iao_charge_in_the_clean_stack": -0.91}, {"atom": "Al8", "bonds_angstrom": {"O207": 1.811, "O125": 1.832, "O77": 1.861, "O118": 1.895, "O178": 1.897}, "iao_charge": 1.34, "iao_charge_in_the_clean_stack": 1.31}, {"atom": "O116", "bonds_angstrom": {"O98": 1.392, "Al52": 1.853}, "bond_angles_degrees": [108.9], "iao_charge": -0.4, "iao_charge_in_the_clean_stack": -0.86}, {"atom": "Al9", "bonds_angstrom": {"O71": 1.747, "O125": 1.776, "O205": 1.797, "O113": 1.83}, "bond_angles_degrees": [83.7, 102.3, 108.8, 118.1, 119.4, 121.2], "iao_charge": 1.32, "iao_charge_in_the_clean_stack": 1.31}, {"atom": "Al23", "bonds_angstrom": {"O94": 1.694, "O218": 1.754, "O236": 1.77, "O75": 1.78}, "bond_angles_degrees": [95.2, 101.6, 106.8, 110.8, 119.2, 123.4], "iao_charge": 1.36, "iao_charge_in_the_clean_stack": 1.32}], "new_bonds_angstrom": {"Al6–O236": 1.82, "Al23–O236": 1.77, "Al31–O94": 1.86, "Al32–O58": 1.96, "Al38–O236": 1.85, "O98–O116": 1.39, "O98–O189": 1.47}, "broken_bonds_angstrom": {"Al6–O94": 3.43, "Al6–O98": 2.63, "Al8–O116": 3.31, "Al9–O116": 2.35, "Al23–O58": 3.15, "Al23–O98": 3.37, "Al38–O98": 4.37, "Al47–O116": 2.95}, "largest_move_of_a_host_atom_angstrom": {"within 5 Å": 2.93, "beyond": 0.75}, "localised_orbitals": [{"eV": 3.55, "spin": "both", "filling": 0.0, "share_on_the_near_atoms": 0.77, "largest_shares": {"O98": 0.35, "O189": 0.34, "O116": 0.1}}], "included_correction_for_periodic_images_eV": 0.59, "near_atoms_angstrom": {"O236": [-0.01, 0.0, 0.04], "Al23": [-1.32, -1.15, -0.27], "Al38": [1.72, -0.62, -0.17], "Al6": [-0.32, 1.3, 1.27], "O110": [1.28, 1.84, 1.5], "O75": [-1.8, -0.71, -1.92], "O128": [2.34, -0.53, 1.41], "O206": [-1.47, 0.47, 2.34], "O98": [-1.59, 2.15, -0.87], "O96": [1.62, -2.23, -0.81], "O218": [-0.85, -2.77, 0.21], "O94": [-2.85, -0.86, 0.42], "Al26": [-0.86, 0.38, -2.93], "O189": [2.13, -2.08], "O70": [2.85, 0.18, -1.21], "O81": [0.69, -0.4, -3.05], "Si132": [2.63, 0.99, 1.78], "O86": [-1.13, 2.92, 1.75], "Al39": [-3.36, 0.11, 1.81], "O116": [-2.03, 3.46, -0.65], "Al52": [-0.94, 4.25, 0.62], "Al31": [-4.52, -1.16, -0.34], "O207": [-3.09, -3.52, 1.84], "O178": [-1.59, -5.26, 1.15], "O205": [-3.69, 3.49, -2.62], "O71": [-1.05, 5.09, -2.49], "Al9": [-2.78, 5.0, -2.26], "Al8": [-3.48, -5.09, 1.02], "O125": [-3.47, -5.25, -0.8], "O113": [-2.81, -4.62, -3.46], "O77": [-3.82, 4.68, 2.37], "O118": [-5.36, -4.92, 0.96]}}}, {"charge": "+1", "formation_energy_eV": {"HSE06": -0.36, "HISS": -1.03, "r²SCAN": 0.39}, "in_HSE06": {"net_spin_moment_mu_B": 1, "atoms": [{"atom": "O236", "bonds_angstrom": {"Al23": 1.753, "Al38": 1.825, "Al6": 1.856}, "bond_angles_degrees": [116.4, 117.5, 121.8], "iao_charge": -0.9}, {"atom": "O98", "bonds_angstrom": {"O116": 1.303, "Al6": 2.008}, "bond_angles_degrees": [121.0], "iao_charge": -0.15, "iao_charge_in_the_clean_stack": -0.91}, {"atom": "O116", "bonds_angstrom": {"O98": 1.303, "Al52": 1.889}, "bond_angles_degrees": [107.9], "iao_charge": -0.21, "iao_charge_in_the_clean_stack": -0.86}, {"atom": "Al6", "bonds_angstrom": {"O110": 1.728, "O206": 1.805, "O236": 1.856, "O86": 1.926, "O98": 2.008}, "iao_charge": 1.32, "iao_charge_in_the_clean_stack": 1.34}, {"atom": "O94", "bonds_angstrom": {"Al23": 1.701, "Al39": 1.78, "Al31": 1.853}, "bond_angles_degrees": [98.7, 127.6, 131.2], "iao_charge": -0.92, "iao_charge_in_the_clean_stack": -0.92}, {"atom": "Al8", "bonds_angstrom": {"O207": 1.806, "O125": 1.841, "O77": 1.882, "O118": 1.884, "O178": 1.886}, "iao_charge": 1.34, "iao_charge_in_the_clean_stack": 1.31}, {"atom": "Al9", "bonds_angstrom": {"O71": 1.734, "O125": 1.78, "O205": 1.784, "O113": 1.788}, "bond_angles_degrees": [86.8, 105.9, 107.1, 115.1, 116.5, 124.5], "iao_charge": 1.33, "iao_charge_in_the_clean_stack": 1.31}, {"atom": "Al23", "bonds_angstrom": {"O94": 1.701, "O236": 1.753, "O218": 1.768, "O75": 1.769}, "bond_angles_degrees": [97.4, 103.8, 104.0, 110.0, 119.4, 122.8], "iao_charge": 1.35, "iao_charge_in_the_clean_stack": 1.32}], "new_bonds_angstrom": {"Al6–O236": 1.86, "Al16–O123": 2.26, "Al23–O236": 1.75, "Al31–O94": 1.85, "Al32–O58": 1.97, "Al38–O236": 1.82, "O98–O116": 1.3}, "broken_bonds_angstrom": {"Al6–O94": 3.42, "Al8–O116": 3.27, "Al9–O116": 2.83, "Al23–O58": 3.17, "Al23–O98": 3.11, "Al38–O98": 4.4, "Al47–O116": 2.82}, "largest_move_of_a_host_atom_angstrom": {"within 5 Å": 2.86, "beyond": 0.77}, "hirshfeld_spins": {"O98": 0.51, "O116": 0.4}, "hyperfine_couplings_MHz": [{"atom": "O98", "isotope": "O-17", "isotropic": -55.6, "principal_values": [-250.3, 39.9, 43.7]}, {"atom": "O116", "isotope": "O-17", "isotropic": -41.3, "principal_values": [-193.4, 32.8, 36.5]}, {"atom": "Al6", "isotope": "Al-27", "isotropic": -11.3, "principal_values": [-12.3, -12.1, -9.4]}, {"atom": "Al52", "isotope": "Al-27", "isotropic": -10.8, "principal_values": [-11.9, -11.4, -9.0]}], "localised_orbitals": [{"eV": 1.9, "spin": "down", "filling": 0.0, "share_on_the_near_atoms": 0.54, "largest_shares": {"O98": 0.49, "O116": 0.39}}], "included_correction_for_periodic_images_eV": 0.15, "near_atoms_angstrom": {"O236": [-0.01, 0.01, 0.03], "Al23": [-1.31, -1.11, -0.32], "Al38": [1.7, -0.61, -0.15], "Al6": [-0.42, 1.44, 1.14], "O110": [1.23, 1.89, 1.4], "O98": [-1.88, 1.95, -0.14], "O75": [-1.78, -0.7, -1.98], "O128": [2.32, 1.43], "O206": [-1.49, 0.59, 2.32], "O218": [-0.86, -2.74, 0.18], "O96": [1.65, -2.23, -0.79], "O94": [-2.84, -0.86, 0.4], "O70": [2.85, 0.17, -1.2], "Al26": [-0.81, 0.46, -2.97], "O81": [0.72, -0.45, -3.08], "Si132": [2.56, 1.06, 1.76], "O189": [-0.62, 2.09, -2.52], "O86": [-1.02, 3.1, 1.9], "Al39": [-3.33, 0.16, 1.77], "O116": [-2.27, 3.19, -0.26], "Al52": [-1.0, 4.28, 0.63], "Al31": [-4.5, -1.15, -0.35], "O207": [-3.09, -3.48, 1.83], "O178": [-1.58, -5.2, 1.14], "O205": [-3.67, 3.48, -2.59], "O71": [-1.1, 5.01, -2.49], "Al8": [-3.45, -5.04, 1.01], "Al9": [-2.83, 5.03, -2.34], "O125": [-3.45, -5.28, -0.82], "O113": [-2.81, -4.62, -3.51], "O77": [-3.79, 4.72, 2.38], "O118": [-5.33, -4.89, 0.92]}}, "higher_forms_without_the_electronic_search": {"HSE06": [{"eV_higher": 0.29, "net_spin_moment_mu_B": 1, "new_bonds_angstrom": {"Al6–O236": 1.88, "Al15–O217": 1.92, "Al23–O236": 1.74, "Al31–O94": 1.84, "Al32–O58": 2.07, "Al38–O236": 1.79, "Al44–O58": 2.25, "O98–O116": 1.47}, "broken_bonds_angstrom": {"Al6–O94": 3.44, "Al8–O116": 3.12, "Al9–O116": 2.53, "Al20–O175": 2.69, "Al23–O58": 3.23, "Al23–O98": 3.16, "Al38–O98": 4.23, "Al47–O116": 2.52, "Al49–O188": 3.77}}], "r²SCAN": [{"eV_higher": 0.05, "net_spin_moment_mu_B": 1, "new_bonds_angstrom": {"Al6–O236": 1.88, "Al15–O217": 1.93, "Al23–O236": 1.74, "Al31–O94": 1.84, "Al32–O58": 2.07, "Al38–O236": 1.8, "Al44–O58": 2.27, "O98–O116": 1.49}, "broken_bonds_angstrom": {"Al6–O94": 3.43, "Al8–O116": 3.1, "Al9–O116": 2.55, "Al20–O175": 2.7, "Al23–O58": 3.22, "Al23–O98": 3.15, "Al38–O98": 4.25, "Al47–O116": 2.46, "Al49–O188": 3.8}}, {"eV_higher": 0.87, "net_spin_moment_mu_B": 1, "new_bonds_angstrom": {"Al23–O236": 2.01, "Al38–O236": 1.86, "O98–O236": 1.38}, "broken_bonds_angstrom": {"Al23–O98": 2.87, "Al38–O98": 2.65}}]}}, {"charge": "0", "in_HSE06": {"net_spin_moment_mu_B": 0, "atoms": [{"atom": "O236", "bonds_angstrom": {"Al23": 1.736, "Al38": 1.807, "Al6": 1.905}, "bond_angles_degrees": [114.1, 118.7, 123.9], "iao_charge": -0.9}, {"atom": "Al6", "bonds_angstrom": {"O110": 1.755, "O98": 1.834, "O206": 1.835, "O236": 1.905, "O86": 1.942}, "iao_charge": 1.31, "iao_charge_in_the_clean_stack": 1.34}, {"atom": "O94", "bonds_angstrom": {"Al23": 1.7, "Al39": 1.785, "Al31": 1.837}, "bond_angles_degrees": [99.0, 128.3, 129.1], "iao_charge": -0.92, "iao_charge_in_the_clean_stack": -0.92}, {"atom": "Al8", "bonds_angstrom": {"O207": 1.811, "O125": 1.841, "O178": 1.878, "O77": 1.884, "O118": 1.89}, "iao_charge": 1.34, "iao_charge_in_the_clean_stack": 1.31}, {"atom": "O116", "bonds_angstrom": {"O98": 1.463, "Al52": 1.772}, "bond_angles_degrees": [100.0], "iao_charge": -0.47, "iao_charge_in_the_clean_stack": -0.86}, {"atom": "Al9", "bonds_angstrom": {"O71": 1.729, "O125": 1.781, "O205": 1.783, "O113": 1.82}, "bond_angles_degrees": [84.3, 102.3, 109.9, 117.8, 118.1, 120.8], "iao_charge": 1.33, "iao_charge_in_the_clean_stack": 1.31}, {"atom": "Al23", "bonds_angstrom": {"O94": 1.7, "O236": 1.736, "O75": 1.774, "O218": 1.778}, "bond_angles_degrees": [97.3, 103.4, 103.9, 109.8, 121.2, 121.9], "iao_charge": 1.35, "iao_charge_in_the_clean_stack": 1.32}, {"atom": "O58", "bonds_angstrom": {"Al33": 1.814, "Al31": 1.98, "Al32": 1.985}, "bond_angles_degrees": [112.8, 118.7, 125.9], "iao_charge": -0.87, "iao_charge_in_the_clean_stack": -0.9}], "new_bonds_angstrom": {"Al6–O236": 1.91, "Al23–O236": 1.74, "Al31–O94": 1.84, "Al32–O58": 1.98, "Al38–O236": 1.81, "O98–O116": 1.46}, "broken_bonds_angstrom": {"Al6–O94": 3.41, "Al8–O116": 3.14, "Al9–O116": 2.56, "Al23–O58": 3.19, "Al23–O98": 3.11, "Al38–O98": 4.35, "Al47–O116": 2.63}, "largest_move_of_a_host_atom_angstrom": {"within 5 Å": 2.83, "beyond": 0.75}, "localised_orbitals": [{"eV": 0.61, "spin": "both", "filling": 1.0, "share_on_the_near_atoms": 0.6, "largest_shares": {"O98": 0.5, "O116": 0.32}}], "included_correction_for_periodic_images_eV": 0.0, "near_atoms_angstrom": {"O236": [0.0, 0.0, 0.0], "Al23": [-1.31, -1.09, -0.33], "Al38": [1.69, -0.61, -0.13], "Al6": [-0.5, 1.53, 1.02], "O110": [1.19, 1.9, 1.31], "O98": [-1.8, 1.98, -0.19], "O128": [2.3, -0.46, 1.46], "O75": [-1.78, -0.7, -2.0], "O206": [-1.48, 0.63, 2.29], "O218": [-0.86, -2.74, 0.16], "O96": [1.66, -2.24, -0.79], "O94": [-2.84, -0.87, 0.38], "O70": [2.87, 0.14, -1.17], "Al26": [-0.8, 0.47, -2.99], "O81": [0.73, -0.46, -3.08], "Si132": [2.5, 1.09, 1.76], "O189": [-0.56, 2.13, -2.74], "Al39": [-3.29, 0.22, 1.72], "O86": [-1.0, 3.18, 1.92], "O116": [-2.34, 3.33, -0.33], "Al33": [-2.55, -2.22, -2.59], "Al52": [-1.1, 4.25, 0.56], "Al31": [-4.5, -1.13, -0.36], "O58": [-3.85, -2.68, -1.42], "O207": [-3.08, -3.46, 1.83], "O178": [-1.57, -5.19, 1.14], "O71": [-1.05, 5.02, -2.48], "O205": [-3.68, 3.47, -2.64], "Al9": [-2.76, 4.96, -2.26], "Al8": [-3.43, -5.04, 1.02], "O125": [-3.44, -5.26, -0.81], "O113": [-2.78, -4.69, -3.47], "O77": [-3.79, 4.73, 2.4], "Al32": [-4.97, -4.31, -1.49], "O118": [-5.31, -4.89, 0.92]}}, "higher_forms_without_the_electronic_search": {"r²SCAN": [{"eV_higher": 0.45, "net_spin_moment_mu_B": 0, "new_bonds_angstrom": {"Al6–O236": 2.29, "Al34–O236": 1.85, "O62–O236": 1.5}, "broken_bonds_angstrom": {"Al34–O62": 2.47}}, {"eV_higher": 0.6, "net_spin_moment_mu_B": 0, "new_bonds_angstrom": {"Al6–O236": 1.8, "O94–O236": 1.49}, "broken_bonds_angstrom": {"Al6–O94": 2.42}}, {"eV_higher": 0.65, "net_spin_moment_mu_B": 0, "new_bonds_angstrom": {"Al26–O236": 1.75, "Al34–O236": 1.84, "O189–O236": 1.59}}, {"eV_higher": 0.73, "net_spin_moment_mu_B": 0, "new_bonds_angstrom": {"Al6–O236": 1.88, "O98–O236": 1.51}}, {"eV_higher": 0.91, "net_spin_moment_mu_B": 0, "new_bonds_angstrom": {"Al6–O236": 1.82, "Al31–O94": 1.83, "Al32–O58": 2.03, "Al52–O236": 1.89}, "broken_bonds_angstrom": {"Al6–O94": 3.36, "Al23–O58": 3.16}}, {"eV_higher": 0.98, "net_spin_moment_mu_B": 0, "new_bonds_angstrom": {"Al38–O236": 2.27, "Al49–O236": 1.97, "O110–O236": 1.51}}]}}, {"charge": "−1", "formation_energy_eV": {"HSE06": 2.6, "HISS": 3.25, "r²SCAN": 1.32}, "in_HSE06": {"net_spin_moment_mu_B": 1, "atoms": [{"atom": "O236", "bonds_angstrom": {"Al34": 1.754, "Al6": 1.83, "Al52": 1.873}, "bond_angles_degrees": [102.4, 111.2, 146.0], "iao_charge": -0.91}, {"atom": "O98", "bonds_angstrom": {"Al38": 1.873, "Al23": 1.891, "Al6": 2.035}, "bond_angles_degrees": [92.7, 108.2, 136.6], "iao_charge": -0.55, "iao_charge_in_the_clean_stack": -0.91}, {"atom": "O218", "bonds_angstrom": {"Al23": 1.85, "Al4": 1.879, "Al38": 2.016}, "bond_angles_degrees": [104.0, 122.2, 133.1], "iao_charge": -0.77, "iao_charge_in_the_clean_stack": -0.89}, {"atom": "Al2", "bonds_angstrom": {"O54": 1.731, "O112": 1.759, "O62": 1.767, "O110": 1.841}, "bond_angles_degrees": [100.3, 105.1, 107.0, 109.3, 113.2, 122.1], "iao_charge": 1.35, "iao_charge_in_the_clean_stack": 1.37}, {"atom": "O194", "bonds_angstrom": {"Al11": 1.768, "Al13": 1.78, "Al30": 1.991}, "bond_angles_degrees": [87.6, 121.7, 129.2], "iao_charge": -0.91, "iao_charge_in_the_clean_stack": -0.9}, {"atom": "Al8", "bonds_angstrom": {"O125": 1.8, "O207": 1.821, "O178": 1.85, "O116": 1.875, "O118": 1.932}, "iao_charge": 1.32, "iao_charge_in_the_clean_stack": 1.31}, {"atom": "O77", "bonds_angstrom": {"Si148": 1.594, "Al22": 1.699}, "bond_angles_degrees": [135.1], "iao_charge": -0.95, "iao_charge_in_the_clean_stack": -0.9}, {"atom": "Al9", "bonds_angstrom": {"O71": 1.743, "O113": 1.773, "O116": 1.793, "O205": 1.798}, "bond_angles_degrees": [83.5, 96.4, 102.3, 111.6, 127.6, 137.1], "iao_charge": 1.33, "iao_charge_in_the_clean_stack": 1.31}], "new_bonds_angstrom": {"Al2–O110": 1.84, "Al6–O236": 1.83, "Al11–O121": 1.9, "Al11–O194": 1.77, "Al13–O62": 1.77, "Al32–O118": 1.95, "Al33–O125": 1.89, "Al34–O236": 1.75, "Al38–O218": 2.02, "Al44–O60": 1.85, "Al52–O236": 1.87}, "broken_bonds_angstrom": {"Al2–O194": 3.34, "Al8–O77": 3.05, "Al9–O125": 2.71, "Al11–O60": 2.98, "Al13–O218": 3.32, "Al22–O219": 3.07, "Al34–O62": 3.24, "Al47–O116": 2.83}, "largest_move_of_a_host_atom_angstrom": {"within 5 Å": 1.67, "beyond": 2.03}, "hirshfeld_spins": {"O98": 0.62, "O218": 0.28}, "hyperfine_couplings_MHz": [{"atom": "O98", "isotope": "O-17", "isotropic": -39.3, "principal_values": [-253.7, 67.3, 68.4]}, {"atom": "O218", "isotope": "O-17", "isotropic": -56.4, "principal_values": [-155.8, -6.9, -6.5]}, {"atom": "Al23", "isotope": "Al-27", "isotropic": -31.3, "principal_values": [-33.7, -32.2, -28.2]}, {"atom": "Al4", "isotope": "Al-27", "isotropic": 14.8, "principal_values": [11.6, 11.7, 21.2]}], "localised_orbitals": [{"eV": 2.28, "spin": "down", "filling": 0.0, "share_on_the_near_atoms": 0.65, "largest_shares": {"O98": 0.59, "O218": 0.26}}], "included_correction_for_periodic_images_eV": 0.08, "near_atoms_angstrom": {"O98": [0.0, 0.42, -0.32], "Al38": [1.23, -0.97, -0.07], "O218": [-0.64, -1.56, 0.38], "Al23": [-1.72, -0.34, -0.49], "Al6": [-0.69, 2.0], "O128": [1.72, -0.35, 1.5], "O94": [-2.3, 1.22, 0.16], "O110": [1.2, 2.29, 1.11], "O206": [-1.31, 1.04, 2.29], "O70": [2.64, -0.16, -1.02], "O75": [-1.79, -0.51, -2.22], "Si132": [2.23, 1.13, 1.75], "O96": [1.49, -2.66, -0.79], "O81": [0.7, -0.59, -3.14], "O236": [-0.46, 3.19, -0.61], "Al26": [0.37, -3.28], "Al4": [-0.98, -2.92, 1.64], "O189": [-0.63, 2.06, -3.25], "Al34": [-0.14, 3.4, -2.32], "Al2": [1.9, 3.89, 0.56], "Al13": [1.51, -4.1, 0.34], "O178": [-1.22, -4.41, 0.58], "O112": [2.94, 3.5, -0.8], "O207": [-2.94, -3.23, 1.64], "Al30": [3.04, -3.27, -1.61], "Al52": [-0.94, 4.81, 0.19], "O125": [-3.41, -3.73, -1.41], "O194": [3.28, -4.09, 0.19], "Al8": [-3.04, -4.37, 0.23], "O62": [0.87, 5.26, 0.12], "O71": [-0.98, 4.94, -2.4], "O205": [-3.72, 3.33, -2.54], "O116": [-2.74, 4.9, -0.44], "O54": [2.75, 4.56, 1.9], "Al11": [4.5, -3.49, 1.32], "Al9": [-2.71, 4.78, -2.23], "O77": [-3.79, 4.69, 2.45], "O113": [-2.75, -5.09, -3.6], "O118": [-4.94, -4.69, 0.35], "Si148": [-3.48, 4.67, 4.02], "Al22": [-5.17, 4.97, 1.5]}}, "higher_forms_without_the_electronic_search": {"r²SCAN": [{"eV_higher": 0.23, "net_spin_moment_mu_B": 1, "new_bonds_angstrom": {"Al2–O110": 1.82, "Al6–O236": 1.85, "Al11–O121": 1.9, "Al11–O194": 1.78, "Al13–O62": 1.79, "Al15–O189": 2.01, "Al32–O118": 1.92, "Al33–O125": 1.89, "Al34–O236": 1.71, "Al38–O218": 1.94, "Al44–O60": 1.86, "Al52–O236": 1.87}, "broken_bonds_angstrom": {"Al2–O194": 3.34, "Al8–O77": 3.06, "Al9–O125": 2.82, "Al11–O60": 2.95, "Al11–O118": 2.33, "Al13–O218": 3.23, "Al22–O219": 3.04, "Al34–O62": 3.15, "Al47–O116": 2.89}}, {"eV_higher": 0.32, "net_spin_moment_mu_B": 1, "new_bonds_angstrom": {"Al3–O74": 2.02, "Al6–O236": 1.99, "Al15–O189": 1.97, "Al34–O236": 1.9, "Al37–O190": 2.09, "Al46–O92": 2.02, "Al52–O236": 1.94}, "broken_bonds_angstrom": {"Al37–O197": 3.27}}, {"eV_higher": 0.43, "net_spin_moment_mu_B": 1, "new_bonds_angstrom": {"Al6–O236": 1.8, "Al31–O94": 1.85, "Al32–O58": 2.04, "Al44–O58": 2.01, "Al52–O236": 2.0}, "broken_bonds_angstrom": {"Al6–O94": 3.35, "Al23–O58": 3.22}}]}}, {"charge": "−2", "formation_energy_eV": {"HSE06": 3.36, "HISS": 4.6, "r²SCAN": 1.36}, "in_HSE06": {"net_spin_moment_mu_B": 0, "atoms": [{"atom": "O236", "bonds_angstrom": {"Al34": 1.78, "Al6": 1.918, "Al52": 1.923, "Al2": 1.999}, "bond_angles_degrees": [86.7, 100.3, 104.4, 107.2, 117.3, 131.5]}, {"atom": "Al2", "bonds_angstrom": {"O54": 1.789, "O112": 1.793, "O62": 1.808, "O110": 1.883, "O236": 1.999}, "iao_charge": 1.32, "iao_charge_in_the_clean_stack": 1.37}, {"atom": "O194", "bonds_angstrom": {"Al11": 1.743, "Al13": 1.765, "Al30": 1.979}, "bond_angles_degrees": [88.1, 124.0, 132.1], "iao_charge": -0.91, "iao_charge_in_the_clean_stack": -0.9}, {"atom": "Al8", "bonds_angstrom": {"O125": 1.788, "O178": 1.794, "O118": 1.838, "O207": 1.851}, "bond_angles_degrees": [79.4, 88.1, 98.1, 112.7, 116.3, 158.1], "iao_charge": 1.33, "iao_charge_in_the_clean_stack": 1.31}, {"atom": "O77", "bonds_angstrom": {"Si148": 1.593, "Al22": 1.711}, "bond_angles_degrees": [137.0], "iao_charge": -0.94, "iao_charge_in_the_clean_stack": -0.9}, {"atom": "Al9", "bonds_angstrom": {"O205": 1.781, "O116": 1.83, "O71": 1.87, "O113": 1.885, "O189": 1.978}, "iao_charge": 1.31, "iao_charge_in_the_clean_stack": 1.31}, {"atom": "O125", "bonds_angstrom": {"Al8": 1.788, "Al32": 1.833, "Al33": 1.883}, "bond_angles_degrees": [94.9, 127.6, 129.8], "iao_charge": -0.9, "iao_charge_in_the_clean_stack": -0.89}, {"atom": "Al11", "bonds_angstrom": {"O194": 1.743, "O57": 1.744, "O64": 1.814, "O121": 1.893, "O118": 2.282}, "iao_charge": 1.33, "iao_charge_in_the_clean_stack": 1.37}], "new_bonds_angstrom": {"Al2–O110": 1.88, "Al2–O236": 2.0, "Al5–O89": 2.16, "Al6–O236": 1.92, "Al9–O189": 1.98, "Al11–O121": 1.89, "Al11–O194": 1.74, "Al13–O62": 1.74, "Al15–O217": 1.87, "Al18–O92": 2.09, "Al32–O118": 2.0, "Al33–O125": 1.88, "Al34–O188": 1.83, "Al34–O236": 1.78, "Al35–O59": 2.07, "Al38–O218": 1.83, "Al44–O60": 1.77, "Al52–O71": 1.82, "Al52–O236": 1.92}, "broken_bonds_angstrom": {"Al2–O194": 3.72, "Al8–O77": 2.97, "Al9–O125": 3.47, "Al11–O60": 3.37, "Al13–O218": 3.3, "Al18–O217": 2.42, "Al20–O175": 2.74, "Al22–O219": 3.03, "Al34–O62": 3.36, "Al38–O70": 2.75, "Al44–O56": 2.77, "Al45–O172": 2.99, "Al49–O188": 3.37, "Al52–O116": 2.76}, "largest_move_of_a_host_atom_angstrom": {"within 5 Å": 1.9, "beyond": 2.22}, "included_correction_for_periodic_images_eV": 0.21, "near_atoms_angstrom": {"O98": [0.46, -0.38], "Al38": [0.91, -1.01, 0.12], "Al23": [-1.65, -0.3, -0.4], "O218": [-0.74, -1.71, 0.49], "Al6": [-0.5, 1.89, 0.73], "O128": [1.83, -0.4, 1.48], "O94": [-2.21, 1.3, 0.21], "O206": [-1.23, 0.97, 2.32], "O110": [1.3, 2.21, 1.35], "O75": [-1.91, -0.36, -2.16], "O96": [1.56, -2.49, -0.75], "O70": [2.72, 0.52, -1.27], "Si132": [2.35, 1.05, 1.85], "O81": [0.58, -0.39, -3.12], "O236": [0.17, 3.22], "Al26": [-0.9, 0.69, -3.08], "O189": [-1.28, 2.49, -2.72], "Al33": [-2.68, -2.09, -2.01], "Al34": [0.23, 3.27, -2.26], "Al2": [1.79, 3.83, 0.51], "Al13": [1.68, -3.95, 0.33], "O112": [2.89, 3.47, -0.86], "O207": [-2.98, -3.23, 1.66], "Al30": [3.11, -3.15, -1.7], "O178": [-1.39, -4.63, 0.69], "Al52": [-0.67, 4.85, 0.1], "O57": [3.45, -2.55, 2.47], "O194": [3.43, -3.85, 0.12], "O125": [-3.35, -3.73, -1.37], "Al9": [-2.39, 4.09, -2.36], "O71": [-0.94, 5.06, -1.69], "Al8": [-3.12, -4.43, 0.26], "O62": [1.03, 5.44, 0.19], "O54": [2.8, 4.5, 1.83], "O116": [-3.25, 4.5, -0.8], "O64": [-5.25, -2.05, 1.15], "Al11": [4.54, -3.38, 1.38], "O205": [-3.88, 3.26, -2.87], "O77": [-3.85, 4.68, 2.43], "O118": [-4.94, -4.7, 0.33], "Al32": [-4.96, -4.54, -1.67], "O113": [-2.26, 5.45, -3.66], "Si148": [-3.46, 4.68, 3.98], "O121": [5.04, -4.71, 2.63], "Al22": [-5.26, 4.98, 1.5]}}, "higher_forms_without_the_electronic_search": {"r²SCAN": [{"net_spin_moment_mu_B": 0, "new_bonds_angstrom": {"Al2–O110": 1.84, "Al5–O89": 1.87, "Al6–O236": 1.82, "Al11–O121": 1.93, "Al11–O194": 1.77, "Al13–O62": 1.78, "Al18–O92": 2.22, "Al32–O118": 1.95, "Al33–O125": 1.91, "Al34–O236": 1.75, "Al38–O218": 1.97, "Al44–O60": 1.86, "Al52–O236": 1.85}, "broken_bonds_angstrom": {"Al2–O194": 3.34, "Al5–O99": 2.62, "Al8–O77": 2.95, "Al9–O125": 2.55, "Al11–O60": 2.96, "Al13–O218": 3.22, "Al22–O219": 3.05, "Al34–O62": 3.29, "Al37–O197": 2.82, "Al47–O116": 2.69}}, {"eV_higher": 0.7, "net_spin_moment_mu_B": 0, "new_bonds_angstrom": {"Al2–O110": 1.85, "Al5–O89": 1.85, "Al6–O236": 1.82, "Al11–O194": 1.75, "Al13–O62": 1.78, "Al18–O92": 2.09, "Al22–O54": 2.24, "Al34–O236": 1.73, "Al38–O218": 2.05, "Al44–O60": 1.88, "Al52–O71": 2.22, "Al52–O236": 1.82}, "broken_bonds_angstrom": {"Al2–O194": 3.46, "Al5–O99": 2.77, "Al11–O60": 2.78, "Al13–O218": 3.1, "Al22–O219": 2.82, "Al34–O62": 3.3, "Al37–O197": 2.89}}, {"net_spin_moment_mu_B": 0, "new_bonds_angstrom": {"Al5–O89": 1.82, "Al9–O236": 1.92, "Al11–O194": 1.76, "Al13–O62": 1.84, "Al18–O92": 2.2, "Al22–O54": 2.23, "Al33–O125": 2.05, "Al34–O236": 1.77, "Al44–O60": 1.87, "Al51–O113": 1.86, "Al52–O236": 1.74}, "broken_bonds_angstrom": {"Al5–O99": 2.85, "Al8–O125": 3.27, "Al9–O113": 3.64, "Al11–O60": 3.03, "Al13–O194": 2.79, "Al34–O62": 3.57, "Al37–O197": 2.94, "Al52–O116": 2.92}}, {"eV_higher": 0.95, "net_spin_moment_mu_B": 0, "new_bonds_angstrom": {"Al5–O89": 2.04, "Al6–O236": 1.9, "Al11–O121": 1.98, "Al11–O194": 1.8, "Al13–O62": 1.82, "Al18–O92": 2.16, "Al32–O118": 2.01, "Al33–O125": 2.08, "Al34–O236": 1.75, "Al44–O60": 1.88, "Al52–O236": 1.81}, "broken_bonds_angstrom": {"Al8–O125": 2.32, "Al11–O60": 2.89, "Al13–O194": 2.86, "Al34–O62": 3.27, "Al37–O197": 2.58, "Al52–O116": 2.33}}, {"eV_higher": 1.95, "net_spin_moment_mu_B": 0, "new_bonds_angstrom": {"Al3–O74": 2.03, "Al6–O236": 1.86, "Al15–O189": 1.91, "Al34–O236": 1.82, "Al37–O190": 2.1, "Al46–O92": 1.99, "Al52–O236": 1.9}, "broken_bonds_angstrom": {"Al37–O197": 3.25}}, {"eV_higher": 2.1, "net_spin_moment_mu_B": 0, "new_bonds_angstrom": {"Al6–O236": 1.71, "Al31–O94": 1.85, "Al32–O58": 2.07, "Al44–O58": 1.99, "Al52–O236": 1.82}, "broken_bonds_angstrom": {"Al6–O94": 3.32, "Al23–O58": 3.23}}]}}], "to_add_to_HSE06's_formation_energies_eV": {"with O from amorphous Al₂O₃ that is in equilibrium with the element Al": 5.0}, "charges_tried_and_not_held": {"r²SCAN": {"+2": "a hole lay in the stack's own filled states, wholly or in part"}}, "agreement_of_the_functionals": {"formation_energies_of_one_sign": "3 of 5"}, "run_times": ["r²SCAN relaxation in our DFT code (235 atoms): 40 s on 16 vCPUs (AMD EPYC).", "search of the defect's forms with the learned potential PET-MAD, 2 runs (236 atoms): 568 to 657 s each on 16 vCPUs (AMD EPYC).", "r²SCAN single point with a search for lower states in our DFT code (235 atoms): 67 s on 16 vCPUs (AMD EPYC).", "r²SCAN rough single points on the proposed forms in our DFT code, 8 runs (236 atoms): 93 to 283 s each on 16 vCPUs (AMD EPYC 9755, Intel Xeon Platinum 8175M).", "r²SCAN relaxation in our DFT code, 38 runs (235 to 236 atoms): 10 to 23 s each on one H100.", "relaxations with a learned potential, and not DFT, 8 runs (236 atoms): 11 to 44 s each on one shared H100.", "r²SCAN single point with a search for lower states in our DFT code, 4 runs (236 atoms): 10 to 11 s each on one H100.", "HSE06 relaxation in our DFT code, 2 runs (235 to 470 atoms): 16 to 18 s each on one H200.", "HSE06 single point with a search for lower states in our DFT code (235 atoms): 25 s on one H200.", "HSE06 relaxation in our DFT code, 11 runs (236 to 471 atoms): 14 to 194 s each on one H100.", "HSE06 single point with a search for lower states in our DFT code, 9 runs (236 atoms): 24 to 76 s each on one H100.", "HISS single point with a search for lower states in our DFT code, 5 runs (236 atoms): 38 to 46 s each on one H100.", "HISS single point with a search for lower states in our DFT code (235 atoms): 36 s on one H200.", "TASK single point with a search for lower states in our DFT code, 5 runs (236 atoms): 10 to 12 s each on one H100.", "TASK single point with a search for lower states in our DFT code (235 atoms): 71 s on 16 vCPUs (AMD EPYC)."]}